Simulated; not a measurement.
{"film": "amorphous In–Ga–Zn oxide (In:Ga:Zn = 1:1:2)", "defect": "one added H", "method": "Plane-wave PAW DFT in VASP 6.6.1, with the potentials In_d, Ga_d_GW, Zn, O and H, at 450 eV, in a periodic amorphous cell of about 72 metal atoms, made self-consistent at the one k-point (¼, ¼, ¼). Each run begins with a rough one in PBEsol, which in a charged cell gives a BRMIX warning, as it starts from neutral atoms. Every run is a single point at a structure that r²SCAN relaxed in our DFT code, in a cell that a learned potential had quenched. A defect's structure is a minimum from a search about one site. It needn't be the lowest there, nor its charge the stable one. The cell has one defect for about 100 O, and a uniform background cancels any charge. Its O are matched to the perfect film's by the least movement, which also names any vacant site, and a distance from the defect is from the nearest of that site and its H. The O K edge is the absorption of X-rays by one O's 1s electron, in the dipole approximation, as the mean of three polarisations. The cell is made self-consistent, without spin, with a whole 1s electron or half of one taken from that O and from the cell, in the meta-GGA r²SCAN or LAK. With that density held, the empty levels are found at four special k-points. A line's energy is its level, plus the cost in total energy of the whole hole in the same functional, plus one constant for each method, which puts crystalline ZnO's highest peak at 537.6 eV, the median of seven published spectra, which span 1.1 eV. Lines are Gaussians, 1 eV wide at half height, and there are no vibrations or excitations of a second electron. Everything is for 528 to 548 eV. The edge is where the cross-section first reaches 0.25 Mb, the mean energy is weighted by it, and a peak is a maximum that stands out by 3% of the highest. An initial-state shift is the depth of r²SCAN's 1s level with no hole, less the mean in the perfect cell. For that, the levels of the half of the atoms that lie furthest from the defect are aligned with the perfect cell's. The O is the hydroxyl's, or at a vacancy the one within 4 Å whose level the vacancy changes most, up or down. It's compared with the O at the same site of the perfect film. A film's spectrum would be the mean over all its O. The initial-state shifts aren't corrected for the charged defect's periodic images or background. In, Ga and Zn count as bonded to O within 2.65, 2.35 and 2.5 Å, and to H within 2.45, 2.2 and 2.25, and H to O within 1.3.", "film's_making": "The film is modelled by 8 cubic, periodic and stoichiometric cells of 162 atoms, with no surface and no hydrogen of their own. A learned potential cooled each from a melt, at 30 K/ps from 1,900 to 700 K, at no pressure. Most compositions were cooled more slowly, but those like this one then tend to crystallise. r²SCAN relaxed the cells to zero pressure, though a cube keeps a shear stress of about 1 GPa, and aged them: it put a vacancy (neutral, and +2) or a proton at each O, or a hydride beside each metal atom, relaxed, undid that and relaxed again, and kept any form that was over 0.04 eV lower with no O–O or metal–metal bond. A wider search can still find lower ones. A sputtered or ALD film isn't made so, and its structure may differ.", "known_errors": "At three sites in r²SCAN with a whole hole, a 3×3×3 mesh in place of the four k-points changed the cross-section by 1% on average, and moved the edge and peaks by at most 0.1 eV, though a faint peak can come or go. No larger cell was tried, and no second code has repeated a spectrum.", "lab_check": "Six measured peaks of crystalline β-Ga₂O₃, In₂O₃ and Mg(OH)₂ were compared with our nearest ones. On the scale that we had fixed beforehand, from the highest peaks of ZnO and MgO, r²SCAN's with a whole hole were 1.0 eV off on average, or 30% of the peaks' spacing, which misses our bar of 15%. That matched different peaks of MgO, so after seeing the spectra we set the scale here on ZnO alone. On it the miss is 0.5 eV (15%) with a whole hole in either functional, which is no fresh test. Half a hole does as well on the oxides, but gives no separate first peak in the hydroxide. The heights weren't checked, and we found no measured spectrum of a film like these or of a defect.", "series": "O K edges: added H atoms in amorphous In–Ga–Zn oxide (In:Ga:Zn = 1:1:2)", "cell": {"name": "cell 2, site 126", "atoms_with_no_defect": "In18 Ga18 Zn36 O90", "side_Å": 12.79, "film's_density_g/cm³": 5.67}, "charge": "+1", "hydrogen_is": "a hydroxyl", "atoms_within_4_Å_of_the_defect_or_described_below,_by_their_numbers_in_this_cell,_xyz_in_Å": "H 162: 0.00 0.00 0.00; O 138: 0.06 -0.74 0.62; Zn 58: 0.46 -2.18 -0.67; O 101: -1.47 1.72 0.95; O 126: -0.94 -1.50 -1.88; O 150: 0.97 2.38 -0.56; In 11: 1.44 -0.14 2.22; In 15: -2.08 -0.22 1.86; Ga 28: 0.16 2.62 1.09; O 77: 2.19 -1.83 -1.38; O 113: -0.53 -0.22 3.24; Zn 41: -2.64 1.87 -0.60; O 91: 1.07 1.90 2.49; O 145: 0.34 1.30 -3.11; Ga 35: 0.04 2.84 -2.07; O 116: 3.30 -0.25 1.40; Zn 43: 3.54 -0.76 -0.36; In 17: -1.51 0.30 -3.31; O 94: -3.06 0.34 -2.01; O 133: -3.54 -0.92 0.50; In 2: -2.96 -1.98 -1.26; O 129: 3.49 0.86 -1.50; Zn 56: 2.89 2.61 -0.69; In 0: 2.43 0.19 -3.12", "O": "atom 138", "is": "a hydroxyl's O", "neighbours_(and_how_many_O_each_metal_has)": "Zn at 1.98 Å (4 O), In at 2.19 Å (5 O), In at 2.53 Å (6 O); H at 0.970 Å", "from_the_defect_Å": 0.97, "in_the_perfect_film": "Zn at 1.88 Å (4 O), In at 2.13 Å (5 O), In at 2.26 Å (6 O), In at 2.48 Å (6 O)", "moved_from_there_Å": 0.72, "initial-state_shift_in_r²SCAN_eV": 1.26, "of_which_the_change_from_the_perfect_film_eV": 1.46, "absorption_in_the_perfect_film": {"cross-section_in_Mb_at_every_0.5_eV_from_528_eV": {"r²SCAN, whole hole": "0.00 0.00 0.00 0.00 0.01 0.05 0.16 0.38 0.64 0.80 0.86 0.80 0.75 0.76 0.73 0.70 0.71 0.68 0.58 0.50 0.54 0.61 0.62 0.60 0.55 0.47 0.44 0.46 0.47 0.45 0.41 0.37 0.33 0.33 0.38 0.41 0.41 0.40 0.36 0.34 0.33", "r²SCAN, half a hole": "0.00 0.00 0.00 0.01 0.03 0.08 0.19 0.39 0.64 0.86 0.94 0.90 0.86 0.82 0.79 0.83 0.87 0.81 0.67 0.67 0.72 0.74 0.72 0.71 0.65 0.57 0.57 0.58 0.59 0.55 0.48 0.41 0.38 0.42 0.45 0.46 0.46 0.44 0.39 0.37 0.38", "LAK, whole hole": "0.00 0.00 0.00 0.00 0.02 0.07 0.21 0.42 0.64 0.76 0.82 0.80 0.78 0.76 0.71 0.67 0.67 0.63 0.53 0.47 0.52 0.59 0.60 0.57 0.53 0.46 0.43 0.45 0.46 0.45 0.41 0.37 0.33 0.33 0.37 0.39 0.38 0.37 0.35 0.33 0.33"}, "peaks_in_eV_(and_Mb)": {"r²SCAN, whole hole": "533.0 (0.86), 538.8 (0.63), 542.0 (0.47), 545.6 (0.41)", "r²SCAN, half a hole": "532.9 (0.94), 536.0 (0.87), 538.4 (0.74), 545.9 (0.47)", "LAK, whole hole": "533.0 (0.82), 538.8 (0.61), 542.0 (0.46), 545.5 (0.39)"}, "edge_eV": {"r²SCAN, whole hole": 531.24, "r²SCAN, half a hole": 531.17, "LAK, whole hole": 531.12}, "mean_energy_eV": {"r²SCAN, whole hole": 538.37, "r²SCAN, half a hole": 538.44, "LAK, whole hole": 538.31}}, "absorption_with_the_defect": {"cross-section_in_Mb_at_every_0.5_eV_from_528_eV": {"r²SCAN, whole hole": "0.00 0.00 0.00 0.00 0.00 0.00 0.00 0.00 0.01 0.04 0.10 0.26 0.58 0.99 1.37 1.60 1.43 1.07 0.81 0.69 0.72 0.78 0.74 0.61 0.53 0.53 0.48 0.47 0.48 0.45 0.44 0.48 0.51 0.50 0.46 0.40 0.35 0.35 0.40 0.43 0.44", "r²SCAN, half a hole": "0.00 0.00 0.00 0.00 0.00 0.00 0.00 0.00 0.01 0.03 0.09 0.20 0.39 0.61 0.78 0.97 1.22 1.28 1.10 0.97 1.04 1.05 0.91 0.79 0.78 0.72 0.64 0.63 0.60 0.54 0.56 0.61 0.62 0.59 0.52 0.43 0.41 0.46 0.49 0.48 0.50", "LAK, whole hole": "0.00 0.00 0.00 0.00 0.00 0.00 0.00 0.00 0.01 0.05 0.13 0.29 0.62 1.08 1.47 1.61 1.35 0.99 0.76 0.64 0.64 0.72 0.72 0.61 0.51 0.50 0.47 0.44 0.46 0.45 0.43 0.46 0.50 0.50 0.46 0.41 0.35 0.33 0.37 0.41 0.43"}, "peaks_in_eV_(and_Mb)": {"r²SCAN, whole hole": "535.5 (1.60), 538.6 (0.78), 544.2 (0.51)", "r²SCAN, half a hole": "536.3 (1.29), 538.3 (1.07), 543.9 (0.62)", "LAK, whole hole": "535.4 (1.61), 538.7 (0.74), 544.3 (0.51)"}, "edge_eV": {"r²SCAN, whole hole": 533.48, "r²SCAN, half a hole": 533.65, "LAK, whole hole": 533.41}, "mean_energy_eV": {"r²SCAN, whole hole": 539.2, "r²SCAN, half a hole": 539.85, "LAK, whole hole": 539.12}}, "change_from_the_perfect_film_eV": {"edge": {"r²SCAN, whole hole": 2.24, "r²SCAN, half a hole": 2.48, "LAK, whole hole": 2.3}, "mean energy": {"r²SCAN, whole hole": 0.83, "r²SCAN, half a hole": 1.41, "LAK, whole hole": 0.81}}, "run_times": ["r²SCAN ground state, with core levels and field gradients, in VASP, 2 runs (162 to 163 atoms): 608 to 706 s each on 16 vCPUs (AMD EPYC).", "r²SCAN single point with a core hole, and its absorption at that density, in VASP, 2 runs (162 to 163 atoms): 1,777 to 2,305 s each on 16 vCPUs (AMD EPYC).", "r²SCAN single point with half a core hole, and its absorption at that density, in VASP, 2 runs (162 to 163 atoms): 2,144 to 2,386 s each on 16 vCPUs (Intel Xeon).", "LAK single point with a core hole, and its absorption at that density, in VASP, 2 runs (162 to 163 atoms): 2,055 to 3,174 s each on 16 vCPUs (Intel Xeon).", "LAK ground state, with core levels and field gradients, in VASP, 2 runs (162 to 163 atoms): 941 to 967 s each on 16 vCPUs (AMD EPYC)."]}